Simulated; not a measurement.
{"formula": "Zn2OF2", "space_group": "Ibam", "property": "band gap", "method": {"name": "HSE06, without phonons or spin–orbit coupling, but for the values that name the coupling", "program": "dft", "known_error": "In our tests on 31 oxides and halides of Zn, Cd, Ga, In, Ge, Sn or Sb, HSE06's gap was nearly always narrower than the measured one, by 0.55 eV on average."}, "values": {"band_gap_eV": 3.46, "gap_type": "direct", "valence_top_at": "Γ", "conduction_bottom_at": "Γ", "least_direct_gap_eV": 3.46, "band_gap_with_spin_orbit_eV": 3.46}, "structure": {"cell": {"a": 5.126, "b": 8.103, "c": 5.673}, "sites": [["Zn", "8j", 0.2057, 0.104, 0], ["O", "4a", 0, 0, 0.25], ["F", "8j", 0.0707, 0.3395, 0]], "relaxed_in": "r²SCAN", "starting_structure": "a calculated one from the Open Quantum Materials Database"}, "ground_state": {"method": "r²SCAN", "program": "dft", "energy_above_hull_meV_per_atom": 85, "band_gap_eV": 2.1, "magnetic_order": "none"}, "notes_on_the_results": {"notes": ["Spin–orbit coupling doesn't change the gap in r²SCAN on this structure, and so is taken not to change HSE06's."]}, "run_times": {"this_property": ["HSE06 single point with band energies (10 atoms, 75 k-points, bands at 2 k-points): 10 s on 16 vCPUs (AMD EPYC).", "r²SCAN+SOC single point with band energies (10 atoms, 72 k-points, with a search for the band edges over many further k-points): 8 s on 16 vCPUs (AMD EPYC).", "Together these used 4.8 vCPU-minutes.", "Of these, the runs added for a study of the band edges with spin–orbit coupling (methods run: r²SCAN+SOC) used 2.1 vCPU-minutes.", "A calculation may also rest on runs that weren't added for it."]}}